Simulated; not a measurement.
{"formula": "MgAl2C2", "space_group": "P-3m1", "property": "point defect", "of": {"defect": "Be on Al's site"}, "method": {"name": "r²SCAN supercell at one k-point, searched from several starting structures in PBEsol, corrected for its size, and set against HSE06's band edges", "program": "VASP 6.6.1, with our DFT code for the band edges and the permittivity, and pydefect 0.10.1 for the correction", "known_error": "Twenty-four acceptors' levels were 0.26 eV from measured ones on average, and mostly too deep; formation energies were 0.5 eV off for Schottky and Frenkel pairs, nearly all in halides, and a like calculation of neutral oxygen vacancies was 0.8 eV off."}, "notes": ["Charges from +1 to −1 were calculated, in a supercell of 90 atoms whose images lie 10.1 Å apart. There, at one mean-value k-point, away from Γ, VASP relaxed eight defect structures with PBEsol, and then, with r²SCAN, the best at each charge that the defect held. A relaxation stops, often at its first step in the second functional, once it is predicted to gain under 4 meV more in the first or 8 meV in the second, and that gain is counted. One that runs out of steps may have up to 50 meV left. The size correction (after Kumagai and Oba) uses a static permittivity of 15 to 30 by axis.", "Aligned by the mean electrostatic potential, HSE06's valence-band top lies 0.42 eV below r²SCAN's, and its conduction-band bottom 0.04 eV below r²SCAN's, whose gap is 2.12 eV with the supercell's settings. Unless it is said below, a deep level stays put while those edges move, so its depth changes by that edge's shift.", "The remaining notes are on the crystal's structure and ground state.", "The gap in r²SCAN is typically 20 to 30% too narrow, by our tests."], "caution": "Some of these results are doubtful; see the notes after them.", "structure": {"cell": {"a": 3.373, "c": 5.785}, "sites": [["Mg", "1a", 0, 0, 0], ["Al", "2d", "1/3", "2/3", 0.3506], ["C", "2d", "1/3", "2/3", 0.7296]], "relaxed_in": "r²SCAN", "starting_structure": "a measured one from the Crystallography Open Database"}, "values": {"host_band_gap_eV": 2.49, "stable_charges": [0, -1], "transition_levels": [{"charges": "0/-1", "above_valence_band_eV": 0.02, "below_conduction_band_eV": 2.47, "kind": "shallow acceptor"}], "formation_energy_with_fermi_level_at_valence_band_top_eV": {"0": 1.72, "-1": 1.74}, "formation_energy_with_fermi_level_in_mid_gap_eV": 0.49, "growth_for_these_energies": {"favours_the_defect": "most", "chemical_potentials_from_elements_at_0_K_eV": {"Be": -0.43, "Al": -0.47}, "in_equilibrium_with": ["elemental C", "elemental Mg", "solid Be₂C from the Materials Project"]}}, "ground_state": {"method": "r²SCAN", "program": "our DFT code", "energy_above_hull_meV_per_atom": 0, "magnetic_order": "none"}, "notes_on_the_results": {"notes": ["The level (0/−1) is shallow: no deeper state of its hole was found by a search that began in PBEsol, and a hydrogen-like model with a calculated band mass of 0.62 free-electron masses binds it by roughly 0.023 eV.", "At a charge of −1, it has 3 C at 1.90 Å, where Al had 4 C at 2.00 to 2.19 Å (of which 1 C is now 2.50 Å away).", "With the Fermi level less than 0.76 eV below the conduction-band bottom its energy is below zero, so it would form until it had pushed the Fermi level back.", "Only the nearest neighbours are listed, so longer bonds may be left out. HSE06 often makes so wide a gap too narrow, by a few tenths of an eV or, in the widest, by over 2 eV, so levels may lie further from one edge or both than is given, and one just inside the true gap may be missed. The edges' error also passes into the formation energies of charged states, and of those with a shallow or localised carrier."]}, "run_times": {"this_property": ["Our DFT code, r²SCAN single point (5 atoms, 196 k-points): 5 s on 4 vCPUs (AMD EPYC).", "Our DFT code, HSE06 single point with band energies (5 atoms, 196 k-points, bands at 3 k-points): 16 s on 16 vCPUs (AMD EPYC).", "Our DFT code, r²SCAN single point with band energies (5 atoms, 375 k-points, bands at 4 k-points): 3 s on 4 vCPUs (Intel Xeon 6975P-C).", "Our DFT code, r²SCAN DFPT Γ-point phonons, permittivity and Born charges with their ground state (5 atoms, 196 k-points, further k-points of its own for the field's response): 10 s on 4 vCPUs (AMD EPYC 9R45).", "pydefect, finite-size charge corrections, 9 runs: 1 to 3 s each on 4 vCPUs (AMD EPYC), summing to 18 s.", "Its runs, timed or not, include those on the perfect crystal, and any on an element, but not those behind its hull of competing phases."]}}